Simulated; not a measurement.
{"formula": "Ag2ScInO4", "space_group": "P-3m1", "property": "point defect", "of": {"defect": "N on O's site", "site": ["O", "2d", "1/3", "2/3", 0.4126]}, "method": {"name": "HSE06 supercell at one k-point, with the atoms held where r²SCAN left them after a search in PBEsol, and corrected for its size", "program": "VASP 6.6.1, with our DFT code for the band gap and the permittivities, and pydefect 0.10.1 for the correction", "known_error": "Only two deep acceptors' levels were checked, which were 0.06 and 0.13 eV deeper than measured; it binds localised holes less deeply than our study in r²SCAN, by up to 2 eV in the widest gaps."}, "notes": ["Charges from +1 to −1 were calculated, in a supercell of 72 atoms whose images lie 9.7 Å apart. There, at one mean-value k-point, away from Γ, VASP relaxed nine defect structures with PBEsol, and then, with r²SCAN, the best at each charge that the defect held. A relaxation stops, often at its first step in the second functional, once it is predicted to gain under 4 meV more in the first or 8 meV in the second, and that gain is counted. One that runs out of steps may have up to 50 meV left. The size correction (after Kumagai and Oba) uses a static permittivity of 7.9 to 11.8 by axis. Of two sites it is on the one that is lowest at a charge of −1, by 0.63 eV in PBEsol. Its other charges were started only there, and on another site its levels may differ.", "Only the nearest neighbours are listed, so longer bonds may be left out.", "The remaining notes are on the crystal's structure and ground state.", "r²SCAN puts Cu's and Ag's filled d levels too high, so such a compound's gap is typically 0.8 to 1.5 eV too narrow, and can close."], "structure": {"cell": {"a": 3.243, "c": 12.524}, "sites": [["Ag", "2d", "1/3", "2/3", 0.246], ["Sc", "1a", 0, 0, 0], ["In", "1b", 0, 0, 0.5], ["O", "2d", "1/3", "2/3", 0.0805], ["O", "2d", "1/3", "2/3", 0.4126]], "relaxed_in": "r²SCAN", "starting_structure": "a calculated one from the Open Quantum Materials Database"}, "values": {"host_band_gap_eV": 2.18, "stable_charges": [0, -1], "further_charges_may_be_stable": true, "transition_levels": [{"charges": "0/-1", "above_valence_band_eV": 0.92, "below_conduction_band_eV": 1.26}]}, "ground_state": {"method": "r²SCAN", "program": "our DFT code", "energy_above_hull_meV_per_atom": 3, "magnetic_order": "none"}, "notes_on_the_results": {"notes": ["VASP then ran HSE06 on three of the defect's structures and on the perfect cell, with the atoms held. Those are the states that were stable in r²SCAN or might become so, and the hybrid hasn't tested any other charge. The valence-band top is the perfect cell's highest level, moved by r²SCAN's step from its k-point to the true top, and the gap of 2.2 eV is HSE06's by our DFT code.", "As the Fermi level rises through the gap, the defect's charge goes from 0 to −1. (0/−1) lies 0.92 eV above the valence-band top and 1.26 eV below the conduction-band bottom. No positive state was found to be stable in the gap (but no starting structure put a second hole into the first one's distortion).", "Counting from the valence-band top, the study from r²SCAN's energies, in the same gap, has (0/−1) at 0.80 eV. That study's energy at a charge of 0 isn't plain r²SCAN's, whose self-interaction tends to spread a carrier. The trapped hole's energy is taken from its orbital, as calculated in the same structure without that carrier.", "At a charge of −1, it has 1 Ag at 2.02 Å and 3 In at 2.14 Å, where O had 1 Ag at 2.09 Å and 3 In at 2.17 Å. At a charge of 0, with one unpaired electron and 60% of the atoms' spin on one N, it has 1 Ag at 2.00 Å and 3 In at 2.18 to 2.25 Å, where O had 1 Ag at 2.09 Å and 3 In at 2.17 Å.", "With self-interaction taken out, the study in r²SCAN traps a hole 0.80 eV from the valence-band top, at a charge of 0. Methods can differ by half an eV or more on such a carrier, even on one structure."]}, "run_times": {"this_property": ["Our DFT code, r²SCAN single point (8 atoms, 98 k-points): 7 s on 4 vCPUs (Intel Xeon).", "Our DFT code, HSE06 single point with band energies (8 atoms, 225 k-points, bands at 2 k-points): 63 s on 16 vCPUs (AMD EPYC).", "Our DFT code, r²SCAN single point with band energies (8 atoms, 225 k-points, bands at 4 k-points): 7 s on 4 vCPUs (Intel Xeon).", "Our DFT code, r²SCAN DFPT Γ-point phonons, permittivity and Born charges with their ground state (8 atoms, 225 k-points, further k-points of its own for the field's response): 25 s on 16 vCPUs (AMD EPYC).", "pydefect, finite-size charge corrections, 13 runs: 2 to 4 s each on 4 vCPUs, summing to 32 s.", "Its runs, timed or not, include those on the perfect crystal, and the semilocal search for the defect's structures."]}}